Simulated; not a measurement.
{"formula": "KNa2P3O9", "space_group": "P-1", "property": "Bader charges", "method": {"name": "r²SCAN, with Bader's analysis of the density", "program": "our DFT code", "known_error": "In our tests on over 100 crystals, our DFT code's and VASP's mean charges of an element differed by 0.01 e in the median, and by about 0.3 e at most, in perchlorates, where our DFT code's match a calculation with all the electrons."}, "notes": ["Sites are numbered by element in the order of the structure's list, and are given only where an element's atoms differ by 0.05 e or more.", "A Bader charge is not an oxidation state: in a salt it's usually smaller, and in an alloy it also counts how the atoms share the space.", "Our own script averages the atoms' charges, and gives any maximum of the density on a bond between two like atoms of a non-metal or metalloid to those atoms.", "The remaining notes are on the crystal's structure and ground state.", "The gap in r²SCAN is typically 20 to 30% too narrow, by our tests."], "values": {"mean_charges_e": {"K": 0.89, "Na": 0.91, "P": 3.84, "O": -1.58}, "charges_of_unlike_sites_e": {"O1": -1.56, "O2": -1.61, "O3": -1.56, "O4": -1.57, "O5": -1.56, "O6": -1.57, "O7": -1.57, "O8": -1.61, "O9": -1.61}, "mean_basin_volumes_Å3": {"K": 19.9, "Na": 8.7, "P": 3.0, "O": 17.0}}, "structure": {"cell": {"a": 6.728, "b": 6.878, "c": 9.449, "alpha": 86.91, "beta": 70.04, "gamma": 75.55}, "sites": [["K", "2i", 0.1588, 0.4648, 0.1628], ["Na", "2i", 0.2274, 0.9273, 0.8294], ["Na", "2i", 0.2851, 0.2166, 0.4869], ["P", "2i", 0.237, 0.7448, 0.4763], ["P", "2i", 0.2931, 0.9547, 0.1942], ["P", "2i", 0.3746, 0.3877, 0.7811], ["O", "2i", 0.0623, 0.6496, 0.5671], ["O", "2i", 0.1492, 0.8723, 0.3503], ["O", "2i", 0.1576, 0.0042, 0.0963], ["O", "2i", 0.248, 0.2659, 0.7386], ["O", "2i", 0.2583, 0.5785, 0.8697], ["O", "2i", 0.3326, 0.867, 0.548], ["O", "2i", 0.3943, 0.1067, 0.2294], ["O", "2i", 0.4317, 0.5682, 0.3662], ["O", "2i", 0.479, 0.7483, 0.1264]], "relaxed_in": "r²SCAN", "starting_structure": "a measured one from the Crystallography Open Database"}, "ground_state": {"method": "r²SCAN", "program": "our DFT code", "energy_above_hull_meV_per_atom": 1, "magnetic_order": "none"}, "run_times": {"this_property": ["Our DFT code, r²SCAN single point with Bader charges (30 atoms, 120 k-points): 34 s on 16 vCPUs (AMD EPYC)."]}}